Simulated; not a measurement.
{"formula": "GaV2Te4", "space_group": "C2/m", "property": "Bader charges", "method": {"name": "r²SCAN+rVV10, with Bader's analysis of the density", "program": "our DFT code", "known_error": "In our tests on over 100 crystals, our DFT code's and VASP's mean charges of an element differed by 0.01 e in the median, and by about 0.3 e at most, in perchlorates, where our DFT code's match a calculation with all the electrons."}, "notes": ["Sites are numbered by element in the order of the structure's list, and are given only where an element's atoms differ by 0.05 e or more.", "A Bader charge is not an oxidation state: in a salt it's usually smaller, and in an alloy it also counts how the atoms share the space.", "Our own script averages the atoms' charges, and gives any maximum of the density on a bond between two like atoms of a non-metal or metalloid to those atoms.", "Electrons between the atoms, as in an electride, count as an atom's unless the density has a maximum there.", "The values leave out spin–orbit coupling.", "The remaining notes are on the crystal's structure and ground state.", "r²SCAN+rVV10 can give a metal moments that are too large, or that the real one lacks, and can choose the wrong order."], "structure": {"cell": {"a": 14.841, "b": 3.9, "c": 6.665, "beta": 111.38}, "sites": [["Ga", "2a", 0, 0, 0], ["V", "4i", 0.2604, 0, 0.3052], ["Te", "4i", 0.1192, 0, 0.4679], ["Te", "4i", 0.3499, 0, 0.9981]], "relaxed_in": "r²SCAN+rVV10", "starting_structure": "a calculated one from the Alexandria database"}, "values": {"mean_charges_e": {"Ga": 0.54, "V": 1.13, "Te": -0.7}, "charges_of_unlike_sites_e": {"Te1": -0.73, "Te2": -0.68}, "mean_basin_volumes_Å3": {"Ga": 18.5, "V": 12.0, "Te": 34.3}}, "ground_state": {"method": "r²SCAN+rVV10", "program": "our DFT code", "energy_above_hull_meV_per_atom": 105, "magnetic_order": "antiferromagnetic"}, "run_times": {"this_property": ["Our DFT code, r²SCAN+rVV10 single point with Bader charges (14 atoms, 256 k-points, spin-polarised): 55 s on 16 vCPUs (AMD EPYC)."]}}